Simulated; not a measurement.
{"fragment": "Cl", "formula": "Cl", "covered_by": "I*, 6 in the cell, or 5.2 a nm²", "face": "NiSi(111)", "about": "Part of a network of reactions for the thermal atomic layer deposition of NiSi on itself. The slab was cut from the crystal at rev-vdW-DF2's lattice (a = 5.156, b = 3.364, c = 5.600 Å), and is 8.2 Å thick, with its lowest 57% of atoms held and Ni and Si outermost. In rev-vdW-DF2 it had the lowest surface energy, by only 1 to 3%, of 39 endings of 9 low-index faces that aren't polar, each in its smallest cell, at chemical potentials midway between those of the film's equilibria with its two neighbouring solids. In rev-vdW-DF2's tests of this slab with Cl, CO and an adatom, a finer k-mesh than the energies' moved an energy of adsorption by up to 0.01 eV (0.8%), a wider cell (where the site was the same) by 0.009 eV (0.7%), and more held layers by 0.03 eV (2.3%), where the percentages are of those energies' mean size.", "method": "Plane-wave PAW DFT in our DFT code. rev-vdW-DF2 made the structures and vibrations, from starts that learned potentials proposed, and r²SCAN+rVV10, optB88-vdW and RPBE are single points on those structures. optB88-vdW is close kin to rev-vdW-DF2, so their agreement shows little. RPBE has no dispersion, so it binds large fragments too weakly, to the slab and to each other. A star marks what is adsorbed. Energies are electronic, with no zero-point energy unless they say so. PET-MAD ran with D3 dispersion. The slab is Ni42Si48, with its lowest 51 atoms held, in a cell of 1.16 nm² by 25 Å, with a dipole correction. Its k-mesh is 2×2 shifted for structures and 3×3 shifted for energies, which are extrapolated from a Gaussian smearing of 0.2 eV. Each energy had a search for lower electronic states. rev-vdW-DF2's also tested for a magnet, and the other methods have spin only where it found one. In a bond or a structure the slab's atoms are marked (s) and the layer's (l), and z is from the slab's highest atom under the layer alone. Atoms count as bonded within 1.22 times the sum of their covalent radii plus 0.1 Å, and hollows of different stacking aren't told apart. Wavenumbers are with the slab held still, so by the reduced mass the stretch of a bond to one of its atoms is too low, by up to about half where that atom is much the lighter. The layer is held still too, so the stretch of a heavy atom's bond to one of its light atoms can be several times too low. The layer's copies are spectators, and whatever the equation names is added to them. Every structure has that same count, which stay whole on the slab but are arranged anew, and its energy is taken against the layer alone, as its own search arranged it, which needn't be the lowest way. What is added can squeeze the spectators into the rest of a small cell, which can cost more than on a wide face at this coverage. Only a metal atom that is added, bare or in a complex, may bond to spectators, and not if one of its ligands is their like. Any other bond to one counts as another species, and so as another step. Whether such a layer would form, or last at a process's temperature, isn't tested here.", "the_layer_alone_in_rev-vdW-DF2": {"copies_by_their_bonds": {"I to 1 Si": 4, "I to 1 Ni and 1 Si": 2}}, "known_errors": ["Against 9 binding energies of H, O and small molecules on Ru, Rh and Ir, derived from measurements, the mean absolute error was 0.33 eV (29% of the mean size) in rev-vdW-DF2, 0.49 (43%) in r²SCAN+rVV10, 0.33 (29%) in optB88-vdW and 0.29 (25%) in RPBE. In rev-vdW-DF2, all of them were too strong. RPBE's error is mostly that of NH₃ and two alkanes, which it binds too weakly or not at all. In rev-vdW-DF2, 7 differences between them of over 0.2 eV (0.61 on average) were 25% off, and 100% had the right sign. So rev-vdW-DF2 missed our pass mark (0.2 eV and 25%, with differences under 50% off and 85% right in sign). Trends between faces are barely tested. No measured case had a halogen, a precursor or a large ligand, or was on Mo or a compound.", "That check is of clean faces. Among spectators only two values were checked, water's binding among O on Ru and CO's barrier to burning among O on Rh (with 0.44 of a layer, against the measured 0.5), and the mean absolute error was 0.18 eV (20% of the mean size) in rev-vdW-DF2, 0.33 (37%) in r²SCAN+rVV10, 0.18 (21%) in optB88-vdW and 0.27 (30%) in RPBE. These are too few for a pass.", "A lower arrangement may exist. A fragment that is no step's reactant has seldom had such a start.", "Of 161 random states and tops on covered faces, a search twice as long from another seed found one lower by over 0.1 eV for 29 (18%), by 1.12 eV at most, and only a higher one for 25. It found one for 1 of the 2 that had none.", "In 14 random cases with no spin in the narrower cells, VASP's r²SCAN+rVV10 gave the saddles' heights over their two ends within 0.008 eV of this program's on average (1.0% of their mean size), and 0.04 eV at worst."], "search": "The learned potential PET-MAD relaxed 62 starts, and then 32 changes to the lowest. Some were set aside, as it bonded to a spectator (4 starts). Another learned potential relaxed the lowest again. DFT relaxed 5 of the proposed structures.", "reaction": "Cl(g) → Cl*", "its_energy_eV": {"covered": {"rev-vdW-DF2": -3.05, "r²SCAN+rVV10": -3.12, "optB88-vdW": -3.01, "RPBE": -2.33, "range": "0.79 eV, 27% of their mean size (0.11 eV without RPBE)", "signs": "agree"}, "clean": {"rev-vdW-DF2": -3.84, "r²SCAN+rVV10": -3.98, "optB88-vdW": -3.82, "RPBE": -3.45}}, "rise_from_the_clean_face_eV": {"rev-vdW-DF2": 0.79, "r²SCAN+rVV10": 0.86, "optB88-vdW": 0.81, "RPBE": 1.11, "range": "0.32 eV, 36% of their mean size (0.07 eV without RPBE)", "signs": "agree"}, "in_rev-vdW-DF2": {"bonded": "Cl to 1 Si", "bonded_on_the_clean_face": "Cl to 1 Si", "bonds_to_the_slab_Å": {"Cl1–Si(s)": [2.08]}, "bader_charge_e": -0.74, "work_function_eV": {"the_layer_alone": 4.92, "with_it": 4.96}, "to_the_nearest_spectators_Å": ["Cl1–I(l) 3.39", "Cl1–I(l) 3.57", "Cl1–I(l) 3.63"], "structure_Å": "Cl1 0.00 0.00 1.95; Si(s) 0.66 -0.11 -0.02; I(l) 0.20 3.37 2.28; I(l) 2.42 -2.62 1.97; I(l) -1.67 -3.21 2.26"}, "run_times": ["a search for a fragment's layers with the learned potential PET-MAD (102 atoms): 2,554 s on 16 vCPUs (AMD EPYC).", "anneals by molecular dynamics, and relaxations with a learned potential, and not DFT (96 atoms): 101 s on one shared H100.", "relaxations with a learned potential, and not DFT, 2 runs (96 to 97 atoms): 1 to 2 s each on one shared H100.", "rev-vdW-DF2 relaxation of a slab in our DFT code, 10 runs (96 to 97 atoms): 73 to 544 s each on 16 vCPUs (AMD EPYC, Intel Xeon).", "rev-vdW-DF2 single point on a slab in our DFT code, with a search for lower electronic states, 3 runs (96 to 97 atoms): 45 to 649 s each on 16 vCPUs (AMD EPYC, Intel Xeon).", "a search for a fragment's poses with the learned potential PET-MAD (91 atoms): 114 s on 16 vCPUs (AMD EPYC).", "a search for a fragment's poses among spectators with the learned potential PET-MAD (97 atoms): 294 s on 16 vCPUs (Intel Xeon).", "r²SCAN+rVV10 single point on a slab in our DFT code, with a search for lower electronic states, 2 runs (96 to 97 atoms): 151 to 209 s each on 16 vCPUs (AMD EPYC).", "optB88-vdW single point on a slab in our DFT code, with a search for lower electronic states, 2 runs (96 to 97 atoms): 77 to 133 s each on 16 vCPUs (AMD EPYC, Intel Xeon).", "RPBE single point on a slab in our DFT code, with a search for lower electronic states, 2 runs (96 to 97 atoms): 62 to 68 s each on 16 vCPUs (AMD EPYC).", "rev-vdW-DF2 force constants of an adsorbate by finite differences in our DFT code (97 atoms): 115 s on 16 vCPUs (AMD EPYC)."]}